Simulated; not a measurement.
{"material": "amorphous SiO₂/largely crystalline HfO₂ with an oxide layer of 75% Sc and 25% In", "family": "dipole layers between amorphous silica and largely crystalline hafnia", "design": {"dopant": "Sc", "codopant": "In", "share": 25}, "added_cations_1e14_per_cm2": {"In": 1.81, "Sc": 5.44}, "method": "Learned potentials made this structure. NEP89 quenched the two films, and PET-MAD relaxed them, and then, with every mass set to 25 u, melted the middle of the stack at 5000 K, held it at 3200 K for 4.5 ps, cooled it to 1400 K in 9 ps and then to 100 K, and relaxed it. r²SCAN at 500 eV (PAW, Γ point, dipole correction) then relaxed it for up to 12 steps, towards 0.12 eV/Å. Atoms tagged 0 stayed where the potentials put them, and those tagged 2 moved as one body. The undoped stacks' and crystalline oxides' values were calculated beforehand in the DFT code, with the same PAW files. A threshold shift is the vacuum step of a blank, which is the same stack with a layer of HfO₂, less this stack's.", "check_against_measurements": "This method missed its check: for six elements, differences between mean shifts were 0.32 V off, where 0.25 was allowed and predicting no change gives 0.44. That supports a large change's direction, and not its size. The other quantities are unchecked. No measured shift was compared for In. Measured with Sc alone, in other stacks: −0.05 V for a whole film of its oxide, with fixed charge taken out (Adachi et al., ECS Transactions 11(4), 157, 2007).", "limits": "There is no silicon channel, gate metal or fixed charge, and the layer was put at the interface by hand. The potentials have no explicit long-range electrostatics. PET-MAD's energies favour large dipoles more than r²SCAN's do, so it probably exaggerates differences between layers. The slab's free faces can set its gap. The melt's height is fixed by an assumed volume for each oxide, which the added thickness mostly repeats.", "note": "This is one small glass. Its step scatters from glass to glass by 0.6 to 1.2 V, depending on the layer, so only the mean of many is a prediction. A state's shares are as the DFT code divides it among the atoms, and another division would give other shares.", "zero_of_the_shifts": "The blank only adds HfO₂ to HfO₂, which should shift nothing, yet its vacuum step lies 0.26 ± 0.05 V from that of the stack with no layer, for an unknown cause. So the zero of these shifts is unsure by about that much, and those from the blank were mostly more negative than the measured ones. This layer's mean shift is negative from the blank and positive from the stack with no layer, so the calculation doesn't show which way it moves a threshold.", "threshold_shift_of_all_cells_V": {"mean": -0.006, "standard_error": 0.071, "cells": 124, "mean_from_the_stack_with_no_layer": 0.261}, "r2SCAN": {"vacuum_step_hafnia_less_silica_eV": -1.501, "slab_gap_eV": 3.997, "highest_filled_state_shares": {"Si": 0.0, "O": 0.94, "Hf": 0.04, "Sc": 0.01, "In": 0.01}, "lowest_empty_state_shares": {"Si": 0.02, "O": 0.42, "Hf": 0.17, "Sc": 0.22, "In": 0.17}, "threshold_shift_V": 0.108, "largest_force_left_eV_per_angstrom": 0.072, "dopants": {"In": {"effective_coordination_number": 4.91, "oxygen_bond_angstrom": 2.14, "share_of_its_oxygens_on_Si": 0.45, "share_of_its_oxygens_on_Hf": 0.64}, "Sc": {"effective_coordination_number": 5.2, "oxygen_bond_angstrom": 2.087, "share_of_its_oxygens_on_Si": 0.12, "share_of_its_oxygens_on_Hf": 0.88}}, "Si_O_Si_bridges": 44, "oxygens_on_one_Si": 8, "O_O_bonds": 0}, "structure_from_the_learned_potentials": {"cell_angstrom": [10.5, 10.5, 29.0], "elements": "Si O O O O O O O O O Si Si O Si O O O O O Si O O Si Si Si O O Si O O O O O Si Si Si Si O O O Si O Si O O Si O Si O O O O O O O Si Si O O Si O Si Si O O Si O O O O O Si Hf Hf O Hf Hf O O O Hf O Hf O O O O O O O O O O O Hf Hf O O O O O O O O O O O Hf O O O Hf O Hf Hf O Hf O O Hf O Hf Hf O O Hf O O Hf O O Hf Hf O Hf O O O Hf O Hf O O Hf O Sc O O O O O O Sc O O Sc Sc In In O O O Sc Sc", "tags": "01001000000011111010000110011010001111010101011010101011001001100001111011121212221222222221112211222112122112121211121212221112211121211112122111111111111111111111", "positions_angstrom": [[1.001, 0.464, 6.382], [0.164, 8.758, 10.079], [0.733, 9.462, 5.755], [10.414, 1.648, 6.041], [6.517, 8.739, 14.931], [9.079, 9.995, 8.719], [3.467, 5.588, 7.594], [7.79, 6.24, 5.394], [2.524, 7.428, 5.769], [0.857, 7.606, 7.707], [3.625, 1.691, 6.846], [9.263, 5.832, 5.977], [9.476, 1.628, 12.438], [5.266, 8.394, 13.965], [9.991, 4.934, 14.879], [2.359, 5.288, 15.347], [6.79, 5.462, 12.47], [1.061, 4.887, 7.944], [1.104, 0.005, 12.929], [0.24, 6.236, 8.337], [2.949, 3.075, 7.332], [9.174, 3.035, 8.074], [0.988, 7.881, 6.104], [8.045, 5.35, 11.441], [2.576, 3.702, 11.398], [4.939, 6.402, 5.446], [7.831, 2.153, 6.016], [0.493, 1.198, 11.921], [0.351, 6.272, 9.944], [4.55, 7.909, 7.526], [4.965, 1.646, 10.429], [6.599, 3.22, 8.074], [0.977, 0.293, 7.988], [2.572, 4.368, 8.207], [8.251, 2.551, 11.832], [0.085, 10.165, 9.247], [10.34, 7.428, 10.976], [7.278, 9.13, 10.582], [10.41, 6.859, 5.384], [0.004, 7.041, 19.751], [3.802, 6.824, 6.561], [8.074, 2.275, 10.241], [9.294, 2.764, 6.45], [7.784, 4.807, 9.885], [5.089, 1.95, 6.178], [5.747, 8.577, 10.812], [2.688, 4.009, 9.797], [7.906, 3.385, 9.051], [4.43, 1.129, 13.042], [3.947, 0.714, 8.079], [4.761, 6.819, 14.186], [9.305, 6.053, 7.601], [0.321, 0.759, 10.392], [6.349, 5.993, 7.556], [1.874, 4.864, 12.267], [5.083, 2.143, 11.972], [7.565, 9.588, 9.05], [6.233, 4.165, 5.619], [8.882, 6.762, 11.39], [6.339, 5.727, 5.949], [6.504, 0.295, 8.824], [4.972, 0.464, 9.326], [0.464, 8.972, 13.502], [2.498, 0.951, 5.934], [7.126, 8.416, 8.031], [6.422, 2.822, 6.487], [9.533, 4.225, 5.724], [8.857, 4.052, 12.078], [5.654, 7.228, 9.882], [4.114, 3.475, 11.95], [4.645, 9.588, 10.143], [5.906, 7.376, 8.261], [1.925, 2.931, 19.46], [8.992, 2.967, 19.456], [1.76, 6.879, 17.852], [8.832, 7.121, 23.187], [3.487, 5.73, 18.17], [1.828, 8.376, 21.603], [3.524, 9.618, 19.969], [1.831, 0.401, 21.797], [3.581, 9.788, 22.086], [5.331, 8.376, 21.605], [1.164, 4.387, 14.082], [0.084, 5.972, 23.61], [3.581, 3.165, 23.558], [8.831, 5.649, 21.801], [0.081, 8.411, 23.559], [5.329, 3.125, 21.601], [7.077, 3.164, 23.557], [7.08, 8.414, 23.562], [3.582, 0.724, 23.611], [4.392, 6.997, 16.886], [3.977, 1.358, 16.076], [7.205, 3.688, 15.356], [3.581, 4.536, 22.086], [0.081, 9.786, 22.089], [6.694, 7.173, 18.831], [4.637, 4.023, 17.593], [0.082, 3.163, 23.556], [7.08, 0.724, 23.616], [1.831, 3.126, 21.601], [8.667, 1.242, 18.56], [6.688, 2.404, 12.401], [3.582, 5.974, 23.614], [3.597, 4.44, 19.945], [8.83, 8.376, 21.605], [5.333, 0.4, 21.797], [0.248, 0.476, 18.062], [1.615, 2.388, 11.823], [5.33, 5.65, 21.798], [10.083, 0.259, 16.299], [7.08, 9.786, 22.091], [7.018, 0.812, 16.001], [1.832, 7.121, 23.185], [5.227, 3.201, 19.446], [6.986, 6.165, 15.654], [5.853, 2.399, 16.122], [8.83, 0.4, 21.802], [9.11, 6.598, 17.638], [5.332, 1.871, 23.185], [8.05, 8.993, 17.387], [8.831, 1.872, 23.186], [5.33, 7.121, 23.187], [7.079, 5.975, 23.611], [1.931, 9.688, 17.962], [5.255, 8.395, 19.552], [7.104, 9.527, 19.927], [0.082, 0.724, 23.612], [1.832, 1.873, 23.184], [3.629, 7.111, 19.608], [10.359, 9.478, 19.523], [1.772, 8.294, 19.409], [7.08, 4.537, 22.086], [0.154, 4.334, 19.982], [0.082, 4.537, 22.086], [5.247, 9.545, 17.892], [7.118, 3.88, 19.872], [1.857, 2.613, 14.683], [8.694, 8.046, 19.154], [1.834, 5.651, 21.795], [0.182, 5.606, 18.37], [3.577, 8.415, 23.556], [8.83, 3.125, 21.603], [5.968, 5.102, 14.283], [1.92, 1.771, 17.702], [3.101, 0.63, 14.32], [9.405, 9.193, 13.748], [4.679, 3.683, 14.928], [1.378, 8.561, 14.755], [3.668, 1.85, 19.596], [0.618, 7.79, 12.353], [1.907, 4.341, 17.91], [6.399, 7.691, 16.762], [5.534, 8.493, 12.38], [5.888, 1.843, 18.123], [2.914, 3.221, 16.251], [8.564, 4.977, 16.172], [8.449, 9.942, 15.354], [2.922, 7.358, 15.343], [0.277, 1.832, 19.696], [3.944, 9.222, 14.466], [9.383, 3.996, 17.777], [7.064, 0.175, 18.069], [3.576, 0.39, 18.145]]}, "structure_after_r2SCAN": {"cell_angstrom": [10.5, 10.5, 29.0], "elements": "Si O O O O O O O O O Si Si O Si O O O O O Si O O Si Si Si O O Si O O O O O Si Si Si Si O O O Si O Si O O Si O Si O O O O O O O Si Si O O Si O Si Si O O Si O O O O O Si Hf Hf O Hf Hf O O O Hf O Hf O O O O O O O O O O O Hf Hf O O O O O O O O O O O Hf O O O Hf O Hf Hf O Hf O O Hf O Hf Hf O O Hf O O Hf O O Hf Hf O Hf O O O Hf O Hf O O Hf O Sc O O O O O O Sc O O Sc Sc In In O O O Sc Sc", "tags": "01001000000011111010000110011010001111010101011010101011001001100001111011121212221222222221112211222112122112121211121212221112211121211112122111111111111111111111", "positions_angstrom": [[1.001, 0.464, 6.382], [0.204, 8.804, 10.079], [0.733, 9.462, 5.755], [10.414, 1.648, 6.041], [6.528, 8.893, 14.769], [9.079, 9.995, 8.719], [3.467, 5.588, 7.594], [7.79, 6.24, 5.394], [2.524, 7.428, 5.769], [0.857, 7.606, 7.707], [3.625, 1.691, 6.846], [9.263, 5.832, 5.977], [9.525, 1.73, 12.436], [5.221, 8.526, 13.899], [10.056, 5.246, 14.678], [2.452, 5.456, 15.192], [6.748, 5.58, 12.299], [1.061, 4.887, 7.944], [1.145, 0.072, 12.848], [0.24, 6.236, 8.337], [2.949, 3.075, 7.332], [9.174, 3.035, 8.074], [0.988, 7.881, 6.104], [8.055, 5.42, 11.357], [2.642, 3.732, 11.35], [4.939, 6.402, 5.446], [7.831, 2.153, 6.016], [0.518, 1.277, 11.873], [0.388, 6.298, 9.936], [4.55, 7.909, 7.526], [4.995, 1.671, 10.396], [6.599, 3.22, 8.074], [0.977, 0.293, 7.988], [2.572, 4.368, 8.207], [8.272, 2.62, 11.829], [0.081, 10.196, 9.242], [10.384, 7.464, 10.951], [7.256, 9.135, 10.576], [10.41, 6.859, 5.384], [0.096, 7.285, 19.396], [3.802, 6.824, 6.561], [8.085, 2.301, 10.25], [9.294, 2.764, 6.45], [7.823, 4.836, 9.824], [5.089, 1.95, 6.178], [5.714, 8.597, 10.771], [2.75, 4.001, 9.763], [7.906, 3.385, 9.051], [4.461, 1.18, 12.992], [3.947, 0.714, 8.079], [4.714, 6.956, 14.11], [9.305, 6.053, 7.601], [0.282, 0.822, 10.362], [6.349, 5.993, 7.556], [1.948, 4.949, 12.135], [5.123, 2.183, 11.927], [7.565, 9.588, 9.05], [6.233, 4.165, 5.619], [8.914, 6.816, 11.336], [6.339, 5.727, 5.949], [6.504, 0.295, 8.824], [4.976, 0.476, 9.31], [0.486, 9.045, 13.397], [2.498, 0.951, 5.934], [7.126, 8.416, 8.031], [6.422, 2.822, 6.487], [9.533, 4.225, 5.724], [8.837, 4.136, 12.054], [5.642, 7.231, 9.874], [4.179, 3.527, 11.894], [4.618, 9.599, 10.091], [5.906, 7.376, 8.261], [1.961, 3.155, 19.171], [9.043, 3.212, 19.136], [1.843, 7.121, 17.474], [8.878, 7.392, 22.854], [3.543, 5.928, 17.934], [1.875, 8.646, 21.27], [3.568, 9.862, 19.641], [1.878, 0.672, 21.464], [3.627, 10.058, 21.754], [5.377, 8.646, 21.272], [1.217, 4.601, 13.945], [0.13, 6.242, 23.278], [3.627, 3.436, 23.225], [8.878, 5.92, 21.468], [0.127, 8.682, 23.226], [5.376, 3.396, 21.268], [7.123, 3.434, 23.224], [7.127, 8.685, 23.229], [3.629, 0.995, 23.278], [4.54, 7.243, 16.784], [4.002, 1.519, 15.881], [7.219, 3.851, 15.086], [3.628, 4.807, 21.753], [0.127, 10.057, 21.756], [6.797, 7.398, 18.643], [4.695, 4.264, 17.315], [0.128, 3.434, 23.223], [7.126, 0.995, 23.283], [1.878, 3.397, 21.268], [8.731, 1.483, 18.244], [6.714, 2.436, 12.39], [3.628, 6.245, 23.281], [3.664, 4.68, 19.643], [8.876, 8.647, 21.272], [5.379, 0.671, 21.464], [0.289, 0.716, 17.76], [1.679, 2.423, 11.751], [5.376, 5.921, 21.465], [10.146, 0.509, 15.982], [7.127, 10.057, 21.758], [7.068, 0.969, 15.7], [1.879, 7.392, 22.852], [5.292, 3.428, 19.124], [6.996, 6.31, 15.424], [5.9, 2.525, 15.823], [8.876, 0.67, 21.469], [9.091, 6.787, 17.371], [5.378, 2.142, 22.852], [8.165, 9.212, 17.139], [8.877, 2.143, 22.853], [5.377, 7.392, 22.854], [7.126, 6.246, 23.278], [1.98, 9.903, 17.625], [5.277, 8.598, 19.227], [7.142, 9.78, 19.621], [0.128, 0.995, 23.279], [1.878, 2.144, 22.852], [3.626, 7.34, 19.36], [10.444, 9.744, 19.265], [1.824, 8.54, 19.091], [7.126, 4.808, 21.753], [0.183, 4.602, 19.647], [0.128, 4.808, 21.753], [5.322, 9.781, 17.613], [7.175, 4.134, 19.536], [1.845, 2.808, 14.53], [8.752, 8.268, 18.909], [1.88, 5.922, 21.462], [0.226, 5.842, 18.012], [3.623, 8.686, 23.224], [8.876, 3.396, 21.27], [5.918, 5.261, 14.096], [1.948, 1.989, 17.43], [3.065, 0.732, 14.214], [9.412, 9.27, 13.526], [4.678, 3.795, 14.69], [1.327, 8.689, 14.703], [3.723, 2.096, 19.281], [0.69, 7.806, 12.319], [1.958, 4.564, 17.646], [6.549, 7.839, 16.554], [5.435, 8.595, 12.318], [5.977, 2.062, 17.829], [2.977, 3.414, 16.035], [8.576, 5.149, 15.893], [8.51, 10.129, 15.097], [2.896, 7.561, 15.346], [0.31, 2.079, 19.405], [3.912, 9.356, 14.437], [9.476, 4.195, 17.448], [7.132, 0.38, 17.802], [3.634, 0.602, 17.862]]}, "run_times": ["melt and quench of 2 cells with the learned potential PET-MAD, 64 runs (164 atoms): 2,433 to 5,319 s each on 4 vCPUs (AMD EPYC, Intel Xeon).", "r²SCAN relaxation, 126 runs (164 atoms): 102 to 1,076 s each on 16 vCPUs (AMD EPYC, Intel Xeon).", "HSE06 single point, 4 runs (164 atoms): 652 to 1,494 s each on 16 vCPUs (AMD EPYC, Intel Xeon)."]}